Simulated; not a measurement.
{"reaction": "Zr(OEt)4 + HF → ZrF(OEt)3 + EtOH", "what": "Exchange of OEt in tetraethoxozirconium with HF, in the gas", "ligands": {"OEt": "ethoxo"}, "about": "Each species is calculated as one uncharged molecule in vacuum, in its lowest form found, whatever its form in a real solid, liquid or vapour. Molecules are chosen to fill series, and some have never been made.", "series": ["Exchange of OEt in M(OEt)4 with HF, in the gas", "Exchange of X in ZrX4 with HF, in the gas", "Exchange of OEt in Zr(OEt)4 with a co-reactant, in the gas"], "method": {"program": "The DFT code, in Gaussian basis sets, with all electrons and scalar relativity (X2C).", "structures": "Shapes, conformers and spins were searched with the learned potential OrbMol-v2. The lowest few of each spin were then relaxed in PBE0-D3(BJ), which also gave the harmonic vibrations. That used x2c-TZVPPall on C and H, and the energies' basis on other atoms.", "energies": "Single points on those structures, each with a search for lower electronic states, in x2c-TZVPPall (quadruple zeta from K on) with added diffuse functions, and with no counterpoise correction. Open shells are unrestricted, and so is a singlet where that lowers it. Each species has the spin that is lowest in ωB97M-V, which is the main method. ωB97M(2) is a double hybrid.", "CCSD(T)": "On restricted Hartree–Fock orbitals, in x2c-TZVPPall, plus MP2's change on going to x2c-QZVPPall with added diffuse functions. Hf to Hg instead have cc-pwCVTZ-PP and cc-pwCVQZ-PP, with core potentials. The valence is correlated, with any shells just under it, and the rest is frozen. It isn't extrapolated to a complete basis.", "thermal_terms": "An ideal gas at 1 bar, of rigid rotors with PBE0-D3(BJ)'s unscaled harmonic vibrations. The entropy of modes under about 100 cm⁻¹ is damped by Grimme's formula. Only one conformer counts, so entropies and free energies of floppy molecules are rough. All the methods share these terms, and the spin–orbit shift.", "charges_and_bond_orders": "Intrinsic charges and spin populations come from the DFT code's own form of intrinsic atomic orbitals, and bond orders are Wiberg–Mayer indices in similar orbitals.", "spin_orbit_coupling": "Its shift is that of self-consistent two-component PBE0, in a triple-zeta basis with spin–orbit core potentials on heavy atoms. A light degenerate radical has its first-order lowering instead, and a free F, Cl or Br atom has its hydride's shift plus that lowering (an atom's from the DFT code's built-in PBE atom)."}, "check_against_measurements": "This reaction counts as unchecked, as the check had too few cases like it. On 30 measured exchange enthalpies (nearly all the mean, per ligand, of replacing all of a centre's halides, methyls or hydrides with HF or water), ωB97M-V is off by a mean of 5 kJ/mol (11%), and passes the marks that were set beforehand.", "check_of_the_search": "Of 139 random reactions that were searched again, with 2.5 times the effort and other random starts, 0 of 263 species and 2 of 32 saddles came out over 4 kJ/mol lower. The largest fall in a barrier was 41 kJ/mol (13%). The reaction enthalpies moved by a mean of 0.1 kJ/mol (0.04%). That leaves out 1 whose repeat hadn't ended.", "products_less_reactants": {"enthalpy_at_298_K_kJ_per_mol": {"ωB97M-V": -48.5, "PBE0-D3(BJ)": -46.2, "r²SCAN-D4": -50.9, "ωB97M(2)": -45.8, "CCSD(T)": -39.4}, "agreement": "The 5 values agree on its sign. They span 12 kJ/mol, or 24% of ωB97M-V's.", "its_parts_kJ_per_mol": {"ωB97M-V electronic energy": -52.1, "spin–orbit shift": 0.0, "PBE0-D3(BJ) zero-point energy": 8.1, "heating to 298 K": -4.6}, "PBE0-D3(BJ)_entropy_at_298_K_J_per_mol_K": 39, "ωB97M-V_Gibbs_energy_at_1_bar_kJ_per_mol": {"298 K": -60, "500 K": -71, "700 K": -81}, "D3(BJ)_dispersion's_part_of_PBE0's_value_kJ_per_mol": 6.4}, "barrier": {"path": "One step, in the reactant's spin, in which one molecule of the co-reactant binds to the centre, and passes a hydrogen to the leaving ligand's donor atom. No other mechanism was searched, and one may be faster. Any complex of the two reactants isn't calculated here. Where a Lewis acid meets a base such as NH3 or H2O, the barrier from their complex can be higher by 100 kJ/mol or more.", "search": "It's the lowest found in 48 tries with the learned potential OrbMol-v2, refined in PBE0-D3(BJ). Only the potential's own saddle, which lies close by, was followed downhill to both sides.", "check_against_measurements": "This kind of step is unchecked, as the check had no such case. A check on 9 measured activation energies (of β-hydride elimination from alkyls of B, Al and Ga, and of the decay of SiH4, Si2H6 and GeH4) missed its marks, as only 5 gave a saddle in PBE0. With ωB97M-V added for such saddles, 9 of the same cases give one, and ωB97M-V is off by a mean of 10 kJ/mol (6.3%), and most on Si2H6, whose saddle lies under its products. Its changes between like molecules are 83% off, and too few are clear for a verdict.", "notes": ["The saddle lies below the separate reactants, which first bind to each other."], "from_the_separate_reactants_to_the_saddle_without_tunnelling": {"enthalpy_at_298_K_kJ_per_mol": {"ωB97M-V": -43.6, "PBE0-D3(BJ)": -43.6, "r²SCAN-D4": -53.4, "ωB97M(2)": -40.1, "CCSD(T)": -39.5}, "agreement": "The 5 values agree on its sign. They span 14 kJ/mol, or 32% of ωB97M-V's.", "its_parts_kJ_per_mol": {"ωB97M-V electronic energy": -41.7, "spin–orbit shift": 0.0, "PBE0-D3(BJ) zero-point energy": 4.0, "heating to 298 K": -5.9}, "PBE0-D3(BJ)_entropy_at_298_K_J_per_mol_K": -144, "ωB97M-V_Gibbs_energy_at_1_bar_kJ_per_mol": {"298 K": -1, "500 K": 29, "700 K": 59}, "D3(BJ)_dispersion's_part_of_PBE0's_value_kJ_per_mol": -9.2}, "saddle_in_PBE0-D3(BJ)": {"imaginary_wavenumber_cm⁻¹": 150, "breaking": [{"bond": "F–H", "length_Å": 1.06, "order": 0.45}, {"bond": "Zr–O", "length_Å": 2.089, "order": 0.56}], "forming": [{"bond": "O–H", "length_Å": 1.3, "order": 0.34}, {"bond": "Zr–F", "length_Å": 2.385, "order": 0.2}], "moving_hydrogen's_intrinsic_charge_e": 0.42, "centre's_intrinsic_charge_e": 1.63, "atoms_Å": "Zr 0.000 0.000 0.000; C -2.658 0.334 -2.840; C -1.496 1.281 -2.635; O -1.033 1.259 -1.308; H -3.007 0.373 -3.875; H -2.362 -0.693 -2.619; H -3.492 0.597 -2.188; H -0.665 1.009 -3.294; H -1.789 2.305 -2.887; C 0.548 -2.315 -3.245; C 1.588 -1.721 -2.319; O 1.011 -0.891 -1.365; H 0.013 -1.527 -3.779; H -0.180 -2.899 -2.677; H 1.017 -2.971 -3.981; H 2.322 -1.148 -2.898; H 2.138 -2.524 -1.812; C 1.470 2.804 2.443; C 2.021 1.420 2.177; O 1.303 0.769 1.176; H 1.532 3.420 1.545; H 0.423 2.747 2.745; H 2.037 3.294 3.238; H 1.985 0.818 3.093; H 3.073 1.483 1.875; C -3.190 -2.418 0.619; C -1.902 -2.300 1.403; O -1.027 -1.400 0.801; H -3.688 -1.449 0.556; H -2.990 -2.769 -0.396; H -3.870 -3.125 1.099; H -2.114 -1.967 2.426; H -1.414 -3.279 1.476; F -1.604 1.550 0.846; H -1.608 1.651 -0.210"}}, "rates": {"method": "Transition-state theory for this one path, with no tunnelling or recrossing, for a free precursor molecule in 100 Pa of the co-reactant. It's capped where the step or its reverse would outrun the collisions of hard spheres 5 Å across. Where the two bind by over about 90 kJ/mol, most of the precursor can be held as their complex, and reacts more slowly than this. It's the forward rate alone, in the high-pressure limit, so a small molecule at a reactor's pressure can be far slower, and a surface far faster. The rates aren't checked against measurements, and an error of 10 kJ/mol changes one 8-fold at 300 °C. The methods share their entropies, whose error can be tenfold too, and isn't in the spread.", "200 °C": {"log10_of_the_rate_per_s": {"ωB97M-V": 6.9, "PBE0-D3(BJ)": 6.9, "r²SCAN-D4": 6.9, "ωB97M(2)": 6.8, "CCSD(T)": 6.8}, "spread_across_methods_in_powers_of_ten": 0.2, "at the cap that the reactants' meeting sets": ["ωB97M-V", "PBE0-D3(BJ)", "r²SCAN-D4"]}, "300 °C": {"log10_of_the_rate_per_s": {"ωB97M-V": 6.4, "PBE0-D3(BJ)": 6.4, "r²SCAN-D4": 6.9, "ωB97M(2)": 6.1, "CCSD(T)": 6.0}, "spread_across_methods_in_powers_of_ten": 0.9, "at the cap that the reactants' meeting sets": ["r²SCAN-D4"], "in_ωB97M-V": {"set_by": "the saddle", "ΔH_kJ_per_mol": -46, "log10_of_the_prefactor_of_exp(−ΔH/RT)_per_s": 2.3}}, "400 °C": {"log10_of_the_rate_per_s": {"ωB97M-V": 5.9, "PBE0-D3(BJ)": 5.9, "r²SCAN-D4": 6.6, "ωB97M(2)": 5.6, "CCSD(T)": 5.5}, "spread_across_methods_in_powers_of_ten": 1.1, "in_ωB97M-V": {"set_by": "the saddle", "ΔH_kJ_per_mol": -46, "log10_of_the_prefactor_of_exp(−ΔH/RT)_per_s": 2.3}}}, "species": [{"species": "Zr(OEt)4", "name": "tetraethoxozirconium", "formula": "C8H20O4Zr", "spin": "singlet", "starts_relaxed": {"by the learned potential": 48, "by DFT, until clearly higher": 2}, "in_PBE0-D3(BJ)": {"bonds_to_the_centre": [{"ligand": "OEt", "count": 4, "distances_Å": {"Zr–O": 1.926}, "bond_order": 0.95, "relaxed_force_constant_N_per_m": 368, "ligand's_intrinsic_charge_e": -0.4}], "angles_degrees": {"O–Zr–O": [109, 110]}, "centre's_charge_e": {"intrinsic": 1.6, "Bader": 2.65}, "dipole_moment_D": 0.06, "highest_filled_level_eV": -7.4, "orbital_gap_eV": 7.14, "zero_point_energy_kJ_per_mol": 734.0, "entropy_at_298_K_J_per_mol_K": 624, "strongest_harmonic_infrared_bands_[cm⁻¹,km/mol]": [[536, 164], [546, 189], [1201, 2198], [3003, 368], [3126, 266]], "atoms_Å": "Zr 0.000 0.000 0.000; C -3.234 1.405 -1.991; C -1.770 1.724 -2.206; O -0.959 1.030 -1.315; H -3.857 1.956 -2.699; H -3.418 0.337 -2.128; H -3.540 1.676 -0.979; H -1.480 1.468 -3.233; H -1.602 2.801 -2.085; C 3.617 -1.655 -0.753; C 2.294 -1.900 -1.446; O 1.275 -1.139 -0.887; H 3.550 -1.917 0.305; H 3.899 -0.603 -0.826; H 4.408 -2.257 -1.207; H 2.030 -2.963 -1.380; H 2.382 -1.659 -2.513; C 3.195 1.831 1.665; C 1.727 2.000 1.995; O 0.928 1.191 1.197; H 3.505 0.795 1.814; H 3.387 2.098 0.624; H 3.809 2.470 2.304; H 1.432 3.048 1.857; H 1.551 1.754 3.050; C -3.525 -1.793 0.758; C -2.260 -1.822 1.590; O -1.243 -1.082 0.999; H -3.879 -0.768 0.635; H -3.340 -2.212 -0.233; H -4.314 -2.377 1.237; H -2.463 -1.422 2.592; H -1.923 -2.858 1.722"}}, {"species": "HF", "name": "hydrogen fluoride", "formula": "HF", "smiles": "F", "spin": "singlet"}, {"species": "ZrF(OEt)3", "name": "triethoxofluorozirconium", "formula": "C6H15FO3Zr", "spin": "singlet", "starts_relaxed": {"by the learned potential": 52, "by DFT, until clearly higher": 3}, "in_PBE0-D3(BJ)": {"bonds_to_the_centre": [{"ligand": "F", "count": 1, "distances_Å": {"Zr–F": 1.929}, "bond_order": 0.75, "relaxed_force_constant_N_per_m": 346, "ligand's_intrinsic_charge_e": -0.54}, {"ligand": "OEt", "count": 3, "distances_Å": {"Zr–O": 1.915}, "bond_order": 0.99, "relaxed_force_constant_N_per_m": 385, "ligand's_intrinsic_charge_e": -0.38}], "angles_degrees": {"F–Zr–O": [109], "O–Zr–O": [109, 110]}, "centre's_charge_e": {"intrinsic": 1.68, "Bader": 2.67}, "dipole_moment_D": 3.25, "highest_filled_level_eV": -7.8, "orbital_gap_eV": 7.43, "zero_point_energy_kJ_per_mol": 556.5, "entropy_at_298_K_J_per_mol_K": 566, "strongest_harmonic_infrared_bands_[cm⁻¹,km/mol]": [[545, 222], [625, 205], [1193, 1329], [3014, 239], [3128, 190]], "atoms_Å": "Zr 0.000 0.000 0.000; F 1.715 -0.609 -0.640; C -3.497 -1.639 -1.135; C -2.365 -2.273 -0.359; O -1.287 -1.401 -0.219; H -3.164 -1.349 -2.133; H -4.329 -2.339 -1.239; H -3.862 -0.746 -0.624; H -2.021 -3.181 -0.868; H -2.712 -2.574 0.637; C -2.510 2.272 -2.176; C -1.128 2.616 -1.667; O -0.544 1.540 -1.003; H -2.466 1.430 -2.869; H -2.950 3.125 -2.698; H -3.169 1.999 -1.349; H -1.181 3.473 -0.986; H -0.482 2.909 -2.503; C -1.017 -0.283 3.838; C -0.006 0.663 3.228; O 0.135 0.448 1.859; H -1.115 -0.102 4.910; H -0.709 -1.320 3.691; H -1.998 -0.149 3.376; H 0.969 0.532 3.710; H -0.313 1.702 3.399"}}, {"species": "EtOH", "name": "ethanol", "formula": "C2H6O", "smiles": "CCO", "spin": "singlet"}], "run_times": ["search over shapes, conformers and spins, with the learned potential OrbMol-v2, 4 runs (2 to 33 atoms): 10 to 376 s each on 4 vCPUs (AMD EPYC).", "PBE0-D3(BJ) relaxations and vibrations, in the DFT code, 2 runs (26 to 33 atoms): 525 to 558 s each on 16 vCPUs (AMD EPYC).", "single points in four functionals, with PBE0's charges and bond orders, in the DFT code, 3 runs (26 to 35 atoms): 134 to 228 s each on 16 vCPUs (AMD EPYC).", "PBE0-D3(BJ) relaxations and vibrations, in the DFT code, 2 runs (2 to 9 atoms): 4 to 13 s each on 4 vCPUs (AMD EPYC).", "single points in four functionals, with PBE0's charges and bond orders, in the DFT code, 2 runs (2 to 9 atoms): 9 to 28 s each on 4 vCPUs (AMD EPYC).", "PBE0 single points without and with spin–orbit coupling, in the DFT code, 2 runs (33 to 35 atoms): 30 to 43 s each on 16 vCPUs (AMD EPYC).", "CCSD(T) in a triple-zeta basis, and MP2 in a quadruple-zeta one, in the DFT code, 3 runs (26 to 35 atoms): 44 to 71 s each on one H200.", "PBE0 single points without and with spin–orbit coupling, in the DFT code, 2 runs (2 to 9 atoms): 3 to 4 s each on 4 vCPUs (AMD EPYC).", "CCSD(T) in a triple-zeta basis, and MP2 in a quadruple-zeta one, in the DFT code (2 atoms): 3 s on 4 vCPUs (AMD EPYC).", "PBE0 single points without and with spin–orbit coupling, in the DFT code (26 atoms): 26 s on 8 vCPUs (AMD EPYC).", "CCSD(T) in a triple-zeta basis, and MP2 in a quadruple-zeta one, in the DFT code (9 atoms): 7 s on 8 vCPUs (AMD EPYC).", "search for the saddle point, with the learned potential OrbMol-v2 (35 atoms): 1,714 s on 4 vCPUs (AMD EPYC).", "PBE0-D3(BJ) saddle search and vibrations, in the DFT code (35 atoms): 410 s on 16 vCPUs (AMD EPYC)."]}